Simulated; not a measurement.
{"formula": "CdS", "space_group": "P6_3mc", "property": "the optical frequencies, with the atoms that move in each", "method": {"name": "lattice dynamics at Γ, starting from the crystal as relaxed in r²SCAN+rVV10", "program": "our DFT code", "run_in": "r²SCAN+rVV10", "as_run": ["Our DFT code calculated the vibrations at Γ from displacements in r²SCAN+rVV10, for the relaxed crystal."], "in_general": "The harmonic frequencies at the zone centre of the primitive cell are calculated in the ground state's own method and magnetic order, for a metal or an insulator. They leave out the longitudinal shift, anharmonicity and the rest of the zone, so they can't show that a crystal is stable. Against 15 or more crystals' measurements, r²SCAN's and HSE06's highest frequency was typically 2 or 3% off, more if soft. Our DFT code gives the force constants, or VASP the forces on displaced atoms, from which our own scripts take them. The scripts impose the crystal's symmetry and the acoustic sum rule, and find the modes."}, "notes": ["Our DFT code calculated the vibrations at Γ from displacements in r²SCAN+rVV10, for the relaxed crystal."], "values": {"lowest_optical_vibration_at_Γ_in_cm⁻¹": 40, "highest_vibration_at_Γ_without_the_longitudinal_shift_in_cm⁻¹": 300}, "structure": {"cell": {"a": 4.146, "c": 6.731}, "sites": [["Cd", "2b", "1/3", "2/3", 0], ["S", "2b", "1/3", "2/3", 0.3773]], "relaxed_in": "r²SCAN+rVV10", "starting_structure": "a measured one from the Crystallography Open Database"}, "notes_on_the_results": {"notes": ["Optical vibrations at Γ in cm⁻¹, each with the element that has the largest share of its kinetic energy: 40 (×2, 83% Cd), 134 (97% Cd), 229 (78% S), 238 (×2, 78% S), 252 (×2, 83% S), 300 (97% S). In a polar crystal these are the transverse frequencies.", "Each element's frequency in cm⁻¹, if one of its atoms moved in every primitive cell, all in step, with the other atoms held, as a root mean square over sites and directions: Cd 116 and S 232. The root mean square of all the frequencies at Γ, with the three acoustic ones as zero, is 183 cm⁻¹."]}, "run_times": {"this_calculation": ["Our DFT code, r²SCAN+rVV10 finite-difference Γ-point phonons with their ground state (4 atoms, 196 k-points): 87 s on 4 vCPUs (Intel Xeon)."]}}